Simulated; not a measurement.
{"formula": "NaBr", "space_group": "Fm-3m", "property": "lattice thermal conductivity", "of": {"temperature_K": 300}, "method": {"name": "the phonons' Boltzmann equation with three-phonon, four-phonon and isotope scattering, and wave-like tunnelling between branches, on forces from r²SCAN+rVV10", "program": "The DFT code, phono3py 4.13 and FourPhonon 1.3, with our own scripts for the force constants", "known_error": "In our test of r²SCAN near 300 K on 7 crystals with such strongly damped phonons, it was typically a factor of 1.4 from the measured value, and mostly too low."}, "notes": ["The conductivity is a mean over directions, for the perfect lattice as it is at 0 K, whether or not that survives to this temperature.", "The force constants were fitted to the forces in 72 randomly displaced supercells, with Born charges found by perturbation theory with r²SCAN.", "The strongest bonds set the cubic forces' share, which says little of a loosely held atom.", "The carriers' medians are weighted by the heat that each mode carries, and that of the free path needn't be the product of the other two. These medians follow whichever modes still carry the heat, so more scattering can raise them.", "Branches are counted from the lowest at each wavevector.", "The phonons' mesh has 9,261 wavevectors, and a listed mode's share of the heat is that of all its equivalent wavevectors together. The modes nearest Γ also stand for the longer waves that the mesh misses, so their shares, and those of the lowest frequencies, depend on the mesh. The four-phonon rates are sampled at random, so the lifetime and share of a mode that is scattered mostly that way can be far off.", "Tunnelling between branches is in the conductivity, and is left out of the shares of the heat and of the medians.", "The grains' walls are taken to scatter every phonon.", "Wavevectors q are in the reciprocal axes of the conventional cell.", "The remaining notes are on the crystal's structure and ground state.", "The gap of a halide in r²SCAN+rVV10 is typically 25 to 35% too narrow, by our tests."], "caution": "Some of these results are doubtful; see the notes after them.", "structure": {"cell": {"a": 5.897}, "sites": [["Na", "4a", 0, 0, 0], ["Br", "4b", 0.5, 0.5, 0.5]], "relaxed_in": "r²SCAN+rVV10", "starting_structure": "a measured one from the Crystallography Open Database"}, "values": {"conductivity_W_per_m_K": 3.7, "isotopically_pure_conductivity_W_per_m_K": 3.7, "conductivity_in_100_nm_grains_W_per_m_K": 2.5, "frequency_below_which_heat_is_carried_in_100_nm_grains_cm-1": {"50%": 61, "90%": 94}, "percent_of_heat_by_the_lowest_three_branches_in_100_nm_grains": 96, "lattice_thermal_diffusivity_mm2_per_s": 2.4, "isochoric_heat_capacity_MJ_per_m3_K": 1.57, "heat_carriers": {"median_free_path_nm": 18, "median_speed_km_per_s": 1.8, "median_lifetime_ps": 11, "percent_of_heat_capacity_that_carries_half_the_heat": 3.1}, "frequency_below_which_heat_is_carried_cm-1": {"50%": 48, "90%": 88}, "percent_of_heat_by_frequency_cm-1": {"0 to 10": 7, "10 to 20": 15, "20 to 30": 10, "30 to 40": 8, "40 to 50": 12, "50 to 60": 11, "60 to 70": 13, "70 to 80": 10, "80 to 90": 5, "90 to 100": 5, "over 100": 5}, "percent_of_heat_by_branch": {"1": 44, "2": 29, "3": 25, "4": 1, "5": 1, "6": 1}, "modes_that_carry_the_most_heat": [{"branch": 3, "at": "q = (1/21, 1/21, 1/21)", "equivalent_wavevectors": 8, "frequency_cm-1": 16, "speed_km_per_s": 3.4, "lifetime_ps": 190, "percent_of_heat": 7.4}, {"branch": 1, "at": "q = (2/21, 2/21, 0)", "equivalent_wavevectors": 12, "frequency_cm-1": 14, "speed_km_per_s": 1.8, "lifetime_ps": 300, "percent_of_heat": 3.9}, {"branch": 1, "at": "q = (2/21, 0, 0)", "equivalent_wavevectors": 6, "frequency_cm-1": 10, "speed_km_per_s": 1.8, "lifetime_ps": 460, "percent_of_heat": 3.5}, {"branch": 2, "at": "q = (2/21, 0, 0)", "equivalent_wavevectors": 6, "frequency_cm-1": 10, "speed_km_per_s": 1.8, "lifetime_ps": 460, "percent_of_heat": 3.5}, {"branch": 1, "at": "q = (4/21, 2/21, 0)", "equivalent_wavevectors": 24, "frequency_cm-1": 21, "speed_km_per_s": 1.7, "lifetime_ps": 140, "percent_of_heat": 2.7}, {"branch": 1, "at": "q = (2/7, 2/21, 0)", "equivalent_wavevectors": 24, "frequency_cm-1": 30, "speed_km_per_s": 1.6, "lifetime_ps": 79, "percent_of_heat": 1.3}, {"branch": 3, "at": "q = (2/21, 2/21, 2/21)", "equivalent_wavevectors": 8, "frequency_cm-1": 31, "speed_km_per_s": 3.3, "lifetime_ps": 47, "percent_of_heat": 1.2}, {"branch": 1, "at": "q = (2/7, 4/21, 0)", "equivalent_wavevectors": 24, "frequency_cm-1": 34, "speed_km_per_s": 1.7, "lifetime_ps": 56, "percent_of_heat": 1.1}], "heat_capacity_weighted_anharmonic_linewidth_percent_of_frequency": 4.7, "that_linewidth_without_four_phonon_scattering_percent": 2.2, "cubic_forces_at_classical_thermal_displacements_percent_of_harmonic": 28, "four_phonon_percent_of_heat_carrying_phonons_scattering": 25, "tunnelling_percent_of_conductivity": 2}, "measured": ["The measured thermal conductivity of the lattice is 2.8 W/(m K), at 300 K (quoted by Toher et al., arXiv:1407.7789, 2014).", "Defects scatter too, so a real sample's value tends to lie below a perfect crystal's.", "Measured: thermal conductivity 2.8 W/(m K) (300 K).", "Measured: thermal conductivity 2.5 W/(m K) (polycrystal, 273 K, pressed at 8000 atm).", "Measured: thermal conductivity 2.38 W/(m K) (298 K)."], "ground_state": {"method": "r²SCAN+rVV10", "program": "dft", "energy_above_hull_meV_per_atom": 0, "magnetic_order": "none"}, "notes_on_the_results": {"notes": ["The conductivity would be 43% higher without four-phonon scattering, and 1% lower in the relaxation-time approximation.", "Our own correction for the longest sound waves, which phono3py's mesh samples poorly, gives 7% of the conductivity.", "By the fitted force constants, the lowest optical mode at Γ is 149 cm⁻¹, with 78% of its kinetic energy on Na and 22% on Br; and the lowest mode of the waves that double the cell, at X, is 58 cm⁻¹, moving the atoms mostly across the wavevector, with 78% of its kinetic energy on Br and 22% on Na.", "At 300 K its phonons are strongly damped. Heat then also shifts their frequencies, which is left out, and can change the value by a third or more.", "A separate calculation of its harmonic spectrum, by frozen waves, found no imaginary mode at its own wavevectors."]}, "run_times": {"this_property": ["Drawing of randomly displaced supercells: 1 s on 4 vCPUs (Intel Xeon).", "r²SCAN+rVV10 single point, 64 runs: from 7 s (18 atoms, 6 k-points) to 17 s (28 atoms, 9 k-points) on 4 vCPUs (AMD EPYC), summing to 11 min.", "r²SCAN+rVV10 single point, 12 runs: from 6 s to 9 s (both of those: 30 atoms, 2×2×2 k-mesh) on 16 vCPUs (AMD EPYC), summing to 92 s.", "r²SCAN DFPT permittivity and Born charges with their ground state (2 atoms, 6×6×6 k-mesh, further k-points of its own for the field's response): 6 s on 4 vCPUs (AMD EPYC).", "phono3py and FourPhonon, phonon Boltzmann transport with three-phonon scattering and randomly sampled four-phonon processes, after a fit of force constants to given forces (2 atoms, 9,261 three-phonon q-points): 3.2 min on 16 vCPUs (AMD EPYC).", "Together these used 2.0 vCPU-hours."]}}